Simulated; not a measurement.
{"formula": "La2ZnSnO6", "space_group": "R-3", "property": "infrared spectrum", "method": {"name": "r²SCAN, from the harmonic vibrations at Γ and the Born charges", "program": "dft", "known_error": "In our tests of r²SCAN on 200 measured infrared and Raman lines of 41 crystals, half of the frequencies were within 1.6% and nine in ten within 7%, soft ones worst, but no intensity was compared with a measurement."}, "notes": ["By symmetry, the optical modes are 4Ag + 4Eg, seen in Raman spectra alone; and 5Au + 5Eu, seen in infrared spectra alone.", "Only a few kinds of bond are examined in naming a mode's motion, so it may also stretch others.", "An imaginary frequency means that in r²SCAN the crystal would distort along that vibration.", "The lines are at their harmonic, transverse frequencies, and a negative one is imaginary. Stability away from Γ wasn't calculated. Intensities are areas, averaged over directions and for a mole of the formula as it's written. A relative one has the largest as 100, and is null where symmetry forbids the line. Brackets give the direction of the field that is absorbed. Only the main shares of the kinetic energy are given.", "The values leave out spin–orbit coupling.", "The remaining notes are on the crystal's structure and ground state.", "The gap in r²SCAN is typically 20 to 30% too narrow, by our tests."], "structure": {"cell": {"a": 5.743, "c": 13.698}, "sites": [["La", "6c", 0, 0, 0.2499], ["Zn", "3a", 0, 0, 0], ["Sn", "3b", 0, 0, 0.5], ["O", "18f", 0.0057, 0.4165, 0.2503]], "relaxed_in": "r²SCAN", "starting_structure": "a calculated one from the Alexandria database"}, "values": {"infrared_active_lines": 10, "strongest_line_cm-1": null, "as_calculated_for_the_unstable_structure": {"strongest_line_cm-1": 335, "its_intensity_km_per_mol": 3978, "total_intensity_km_per_mol": 8243, "highest_polar_longitudinal_frequency_cm-1": 654, "lines": [{"frequency_cm-1": -30, "symmetry": "Eg", "relative_intensity": null, "raman_active": true, "kinetic_energy": "O 72%, La 28%"}, {"frequency_cm-1": 52, "symmetry": "Au (∥ c)", "relative_intensity": 26, "raman_active": false, "kinetic_energy": "O 49%, La 41%"}, {"frequency_cm-1": 82, "symmetry": "Ag", "relative_intensity": null, "raman_active": true, "kinetic_energy": "La 95%"}, {"frequency_cm-1": 117, "symmetry": "Eu (⊥ c)", "relative_intensity": 23, "raman_active": false, "kinetic_energy": "O 60%, La 27%"}, {"frequency_cm-1": 183, "symmetry": "Eu (⊥ c)", "relative_intensity": 6, "raman_active": false, "kinetic_energy": "Zn 61%, O 23%"}, {"frequency_cm-1": 184, "symmetry": "Eg", "relative_intensity": null, "raman_active": true, "kinetic_energy": "La 72%, O 28%"}, {"frequency_cm-1": 187, "symmetry": "Au (∥ c)", "relative_intensity": 8, "raman_active": false, "kinetic_energy": "Zn 80%"}, {"frequency_cm-1": 235, "symmetry": "Eu (⊥ c)", "relative_intensity": 7, "raman_active": false, "kinetic_energy": "Sn 40%, O 27%, Zn 23%"}, {"frequency_cm-1": 257, "symmetry": "Au (∥ c)", "relative_intensity": 8, "raman_active": false, "kinetic_energy": "Sn 61%, O 28%"}, {"frequency_cm-1": 325, "symmetry": "Ag", "relative_intensity": null, "raman_active": true, "kinetic_energy": "O 96%"}, {"frequency_cm-1": 335, "symmetry": "Eu (⊥ c)", "relative_intensity": 100, "raman_active": false, "kinetic_energy": "O 78%, Sn 19%"}, {"frequency_cm-1": 348, "symmetry": "Ag", "relative_intensity": null, "raman_active": true, "kinetic_energy": "O 99%"}, {"frequency_cm-1": 407, "symmetry": "Eg", "relative_intensity": null, "raman_active": true, "kinetic_energy": "O 100%"}, {"frequency_cm-1": 428, "symmetry": "Au (∥ c)", "relative_intensity": 0, "raman_active": false, "kinetic_energy": "O 99%"}, {"frequency_cm-1": 459, "symmetry": "Eg", "relative_intensity": null, "raman_active": true, "kinetic_energy": "O 100%", "motion": "stretches Sn–O and Zn–O"}, {"frequency_cm-1": 549, "symmetry": "Au (∥ c)", "relative_intensity": 13, "raman_active": false, "kinetic_energy": "O 93%", "motion": "stretches Sn–O"}, {"frequency_cm-1": 592, "symmetry": "Eu (⊥ c)", "relative_intensity": 16, "raman_active": false, "kinetic_energy": "O 94%", "motion": "stretches Sn–O and Zn–O"}, {"frequency_cm-1": 668, "symmetry": "Ag", "relative_intensity": null, "raman_active": true, "kinetic_energy": "O 100%", "motion": "stretches Sn–O and Zn–O"}]}}, "ground_state": {"method": "r²SCAN", "program": "dft", "energy_above_hull_meV_per_atom": 38, "magnetic_order": "none"}, "notes_on_the_results": {"notes": ["No line or strength counts as a value, since the structure is unstable.", "The Born charges, as means over directions and each element's atoms, are 4.21 for La, 2.50 for Zn, 3.94 for Sn and −2.48 for O."]}, "run_times": {"this_property": ["r²SCAN DFPT Γ-point phonons, permittivity and Born charges with their ground state (10 atoms, 4×4×4 k-mesh, further k-points of its own for the field's response): 24 s on 16 vCPUs (Intel Xeon).", "r²SCAN DFPT Γ-point phonons with their ground state (10 atoms, 7×7×7 k-mesh): 44 s on 16 vCPUs (Intel Xeon).", "Together these used 18 vCPU-minutes."]}}